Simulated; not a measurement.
{"formula": "Ca2VO3", "space_group": "P-3m1", "property": "surface energy and band edges", "of": {"face": "(1 0 -1 1)", "termination": "half a plane of Ca, with half a plane of O at 0.41 Å, half a plane of Ca at 0.83 Å and O at 1.25 Å beneath it as cut"}, "method": {"name": "r²SCAN+U (U = 1 eV on V) on a slab, with HSE06 for the band edges that are marked so", "program": "dft"}, "notes": ["The cut isn't flat, but goes round some atoms.", "The cut breaks 18.2 Ca–O (2.34 to 2.36 Å) and 7.3 V–O (2.21 Å) bonds per nm², for the two new faces together.", "With a U, the d or f electrons at a face may have several states, and no other was sought.", "The slab is bare and stoichiometric. A learned potential (PET-OMat) chose its cut and starting positions, from which r²SCAN+U relaxed it, with its middle held.", "The remaining notes are on the crystal's structure and ground state.", "In our tests on oxides, the gap in r²SCAN with a U missed measured ones by 0.5 eV on average, and was about as often too wide as too narrow.", "r²SCAN+U can choose the wrong magnetic order, or give one to a crystal that really has none."], "caution": "Some of these results are doubtful; see the notes after them.", "values": {"surface_energy_J_per_m2": null, "ionisation_energy_eV": null, "electron_affinity_eV": null}, "structure": {"cell": {"a": 3.285, "c": 7.888}, "sites": [["Ca", "2d", "1/3", "2/3", 0.3215], ["V", "1a", 0, 0, 0], ["O", "1b", 0, 0, 0.5], ["O", "2d", "1/3", "2/3", 0.8547]], "relaxed_in": "r²SCAN+U (U = 1 eV on V)", "starting_structure": "a calculated one from the Open Quantum Materials Database", "slab": {"atoms": 144, "thickness_A": 16.1, "surface_cell": {"a": 6.56, "b": 16.78, "gamma": 90.0}}}, "ground_state": {"method": "r²SCAN+U", "program": "dft", "energy_above_hull_meV_per_atom": 27, "magnetic_order": "antiferromagnetic"}, "notes_on_the_results": {"notes": ["The slab, or the cell that it's set against, may not have kept the crystal's state of spins and orbitals, since the slab has under a quarter of that cell's gap. So its figures are unreliable, and none is given as a value.", "The remaining notes are on the crystal's structure and ground state.", "The lowest calculated mixture of competing phases rests on the fitted energy of V, with which that metal's compounds are usually off by 0.1 eV for each of its atoms, and seldom by over 0.3. Alloys and other metal-rich compounds of V are left out in r²SCAN+U, and one of them might lower the mixture.", "A non-collinear magnetic order, of which none was calculated, is likely to be lower.", "In its magnetic order, a distortion shifts atoms by up to 0.03 Å, which is averaged out in the structure that is given."], "on_the_method": {"known_error": "None applies, since it gives no value."}}, "run_times": {"this_property": ["The learned potential PET-OMat, first guess at the structure, which DFT may not use (24 atoms): 17 s on 4 vCPUs (AMD EPYC).", "The learned potential PET-OMat, screening and relaxations of candidate slabs, 4 runs: from 50 s (at most 96 atoms, 1 face) to 3.3 min (at most 96 atoms, 9 faces) on 16 vCPUs (AMD EPYC), summing to 8.4 min.", "r²SCAN+U relaxation in a fixed cell, 6 runs (spin-polarised, cell with vacuum): from 48 s (72 atoms, 6 k-points, 5 steps) to 9.7 min (144 atoms, 8 k-points, 9 steps) on 16 vCPUs (AMD EPYC), summing to 19 min.", "r²SCAN+U single point, 12 runs (spin-polarised): from 13 s (24 atoms, 72 k-points) to 7.5 min (144 atoms, 10 k-points, cell with vacuum) on 16 vCPUs (AMD EPYC), summing to 22 min.", "r²SCAN+U single point with band energies, 3 runs (spin-polarised): from 8 s (24 atoms, 36 k-points, bands at 1 k-point) to 5.2 min (120 atoms, 12 k-points, bands at 17 k-points, cell with vacuum) on 16 vCPUs (AMD EPYC), summing to 8.8 min.", "HSE06 single point with band energies (24 atoms, 36 k-points, bands at 3 k-points, spin-polarised): 47 s on 16 vCPUs (AMD EPYC).", "HSE06 single point, 3 runs (spin-polarised, cell with vacuum): from 2.3 min (72 atoms, 4 k-points) to 10 min (96 atoms, 3 k-points) on 16 vCPUs (AMD EPYC), summing to 18 min.", "Together these used 20 vCPU-hours.", "These runs were for 3 cuts of its faces together."]}}